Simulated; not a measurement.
{"formula": "Cs2AgHgCl5", "space_group": "Cmc2_1", "property": "Bader charges", "method": {"name": "r²SCAN+rVV10, with Bader's analysis of the density", "program": "our DFT code", "known_error": "In our tests on over 100 crystals, our DFT code's and VASP's mean charges of an element differed by 0.01 e in the median, and by about 0.3 e at most, in perchlorates, where our DFT code's match a calculation with all the electrons."}, "notes": ["Sites are numbered by element in the order of the structure's list, and are given only where an element's atoms differ by 0.05 e or more.", "A Bader charge is not an oxidation state: in a salt it's usually smaller, and in an alloy it also counts how the atoms share the space.", "Our own script averages the atoms' charges, and gives any maximum of the density on a bond between two like atoms of a non-metal or metalloid to those atoms.", "The values leave out spin–orbit coupling.", "The remaining notes are on the crystal's structure and ground state.", "r²SCAN+rVV10 puts Cu's and Ag's filled d levels too high, so such a compound's gap is typically 1 to 2 eV too narrow, and can close."], "values": {"mean_charges_e": {"Cs": 0.86, "Ag": 0.56, "Hg": 0.94, "Cl": -0.64}, "charges_of_unlike_sites_e": {"Cl1": -0.55, "Cl2": -0.65, "Cl3": -0.66, "Cl4": -0.63, "Cl5": -0.73}, "mean_basin_volumes_Å3": {"Cs": 36.7, "Ag": 24.6, "Hg": 20.8, "Cl": 31.9}}, "structure": {"cell": {"a": 4.335, "b": 19.416, "c": 13.459}, "sites": [["Cs", "4a", 0, 0.1149, 0], ["Cs", "4a", 0, 0.1348, 0.3902], ["Ag", "4a", 0, 0.4431, 0.256], ["Hg", "4a", 0, 0.21, 0.6788], ["Cl", "4a", 0, 0.0773, 0.655], ["Cl", "4a", 0, 0.2868, 0.0505], ["Cl", "4a", 0, 0.3082, 0.3178], ["Cl", "4a", 0, 0.3385, 0.6936], ["Cl", "4a", 0, 0.4952, 0.9162]], "relaxed_in": "r²SCAN+rVV10", "starting_structure": "a calculated one from the Alexandria database"}, "ground_state": {"method": "r²SCAN+rVV10", "program": "our DFT code", "energy_above_hull_meV_per_atom": 39, "magnetic_order": "none"}, "run_times": {"this_property": ["Our DFT code, r²SCAN+rVV10 single point with Bader charges (18 atoms, 80 k-points): 41 s on 16 vCPUs (Intel Xeon)."]}}